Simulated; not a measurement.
{"formula": "C32H22CuN8O4S4", "space_group": "P1", "property": "magnetic ordering temperature, exchange couplings and magnons", "method": {"name": "r²SCAN+rVV10 fit to collinear orders' energies, with a classical Monte Carlo", "program": "The DFT code and UppASD 6.0.2", "known_error": "Our tests had too few crystals with such spins to give its error."}, "notes": ["These values belong to the calculated collinear order, which may well not be the real one, and another order would have others.", "The couplings are from the energies of collinear orders, with the relaxed crystal held. 12 runs were made, in cells of up to 142 atoms. The k-meshes have 12 to 27 points.", "This fit gave KCuF₃ five times its measured temperature, so with spins on Cu its temperatures may be far too high.", "The model leaves out anisotropy, which can hold a collinear order against a small gain.", "The Curie–Weiss temperature is much rougher than an ordering temperature, and can have the wrong sign where couplings compete.", "A coupling's neighbours are the number of such pairs that an atom of its first site has, on average.", "With the same couplings, quantum spins S would have mean-field and Curie–Weiss temperatures (S + 1)/S times as large as these classical ones.", "The remaining notes are on the crystal's structure and ground state.", "Without a U, the gap in r²SCAN+rVV10 of a compound with moments on an open d shell can be several times too narrow.", "r²SCAN+rVV10 can choose the wrong magnetic order, or give one to a crystal that really has none."], "caution": "Some of these results are doubtful; see the notes after them.", "values": {"curie_temperature_K": null, "mean_field_temperature_K": null, "curie_weiss_temperature_K": -1.2, "model_keeps_the_order": false, "magnon_bandwidth_meV": null, "mean_spins_with_what_they_induce_μB": {"Cu": 1.0}, "chief_couplings": [{"pair": "Cu–Cu", "distance_Å": 6.7, "neighbours": 2, "J_meV": 0.0}, {"pair": "Cu–Cu", "distance_Å": 10.44, "neighbours": 2, "J_meV": -0.09}, {"pair": "Cu–Cu", "distance_Å": 11.8, "neighbours": 2, "J_meV": -0.07}]}, "structure": {"cell": {"a": 6.695, "b": 10.437, "c": 11.798, "alpha": 74.71, "beta": 87.37, "gamma": 77.87}, "sites": [["Cu", "1a", 0.0033, -0.0003, 0.0001], ["C", "1a", 0.1065, 0.752, 0.2189], ["C", "1a", 0.1109, 0.691, 0.1279], ["C", "1a", 0.1426, 0.6697, 0.3344], ["C", "1a", 0.1557, 0.5483, 0.151], ["C", "1a", 0.207, 0.672, 0.6943], ["C", "1a", 0.2773, 0.1398, 0.3934], ["C", "1a", 0.296, 0.4322, 0.6957], ["C", "1a", 0.298, 0.2454, 0.4402], ["C", "1a", 0.3264, 0.4931, 0.8714], ["C", "1a", 0.3629, 0.297, 0.7518], ["C", "1a", 0.3904, 0.3591, 0.931], ["C", "1a", 0.3809, 0.7441, 0.6559], ["C", "1a", 0.401, 0.8512, 0.7014], ["C", "1a", 0.4111, 0.2592, 0.8708], ["C", "1a", 0.4153, 0.1047, 0.3097], ["C", "1a", 0.4575, 0.3107, 0.4046], ["C", "1a", 0.5201, 0.7051, 0.5733], ["C", "1a", 0.5534, 0.9234, 0.6612], ["C", "1a", 0.5721, 0.1735, 0.2762], ["C", "1a", 0.5906, 0.7596, 0.1072], ["C", "1a", 0.6099, 0.6612, 0.0455], ["C", "1a", 0.6222, 0.7275, 0.2276], ["C", "1a", 0.6769, 0.7732, 0.535], ["C", "1a", 0.6631, 0.5264, 0.1074], ["C", "1a", 0.6756, 0.5917, 0.2884], ["C", "1a", 0.6873, 0.8836, 0.5779], ["C", "1a", 0.6969, 0.4908, 0.2286], ["C", "1a", 0.7659, 0.3439, 0.293], ["C", "1a", 0.8449, 0.4497, 0.8406], ["C", "1a", 0.8377, 0.3209, 0.663], ["C", "1a", 0.8899, 0.3068, 0.8676], ["C", "1a", 0.8854, 0.2428, 0.7791], ["O", "1a", 0.4987, 0.9279, 0.9368], ["O", "1a", 0.5464, 0.9885, 0.0936], ["O", "1a", 0.8121, 0.0806, 0.5357], ["O", "1a", 0.9973, 0.9048, 0.4897], ["N", "1a", 0.1715, 0.6003, 0.4293], ["N", "1a", 0.1946, 0.4308, 0.1689], ["N", "1a", 0.2802, 0.5271, 0.7557], ["N", "1a", 0.5417, 0.9015, 0.0415], ["N", "1a", 0.5916, 0.2734, 0.3248], ["N", "1a", 0.7975, 0.3844, 0.567], ["N", "1a", 0.8069, 0.5677, 0.8177], ["N", "1a", 0.8431, 0.9615, 0.5317], ["H", "1a", 0.1059, 0.7175, 0.7544], ["H", "1a", 0.1184, 0.6743, 0.6184], ["H", "1a", 0.1552, 0.0851, 0.4216], ["H", "1a", 0.1897, 0.2784, 0.5029], ["H", "1a", 0.2505, 0.4701, 0.604], ["H", "1a", 0.3043, 0.5767, 0.9122], ["H", "1a", 0.2972, 0.8794, 0.7681], ["H", "1a", 0.3746, 0.2219, 0.7025], ["H", "1a", 0.4006, 0.026, 0.2685], ["H", "1a", 0.4188, 0.3335, 0.0246], ["H", "1a", 0.4622, 0.1535, 0.9163], ["H", "1a", 0.4848, 0.3926, 0.4379], ["H", "1a", 0.5059, 0.6209, 0.5389], ["H", "1a", 0.5734, 1.0062, 0.6959], ["H", "1a", 0.592, 0.691, 0.951], ["H", "1a", 0.6087, 0.8077, 0.2715], ["H", "1a", 0.6845, 0.1509, 0.2114], ["H", "1a", 0.687, 0.4476, 0.0611], ["H", "1a", 0.7078, 0.563, 0.382], ["H", "1a", 0.7886, 0.7438, 0.4723], ["H", "1a", 0.8428, 0.3339, 0.3752], ["H", "1a", 0.8681, 0.29, 0.2384], ["S", "1a", 0.0597, 0.9259, 0.1972], ["S", "1a", 0.0653, 0.7837, 0.984], ["S", "1a", 0.9501, 0.217, 0.0112], ["S", "1a", 0.9322, 0.0689, 0.805]], "relaxed_in": "r²SCAN+rVV10", "starting_structure": "a measured one from the Crystallography Open Database"}, "ground_state": {"method": "r²SCAN+rVV10", "program": "dft", "energy_above_hull_meV_per_atom": 365, "magnetic_order": "ferromagnetic", "kind_of_order_is_decided_in_this_method": false}, "notes_on_the_results": {"notes": ["They are fitted to E = −Σ J e·e over pairs of unit vectors, so a positive J favours parallel spins. There are 3 couplings, out to 11.8 Å, which take in those of longer bonds. The fit misses the energies by 0.00 meV per spin, where those energies span 0.32 meV per spin. One of the orders lies 0.32 meV per spin below the calculated order.", "All of one atom's couplings add up to: Cu −0.32 meV.", "Cooled in UppASD, the model ends in a spiral or canted state, 0.32 meV per spin below this order. In that state the Cu–Cu pairs at 10.44 Å that are parallel in this order have a mean cosine of −1.00, and the Cu–Cu pairs at 11.80 Å that are parallel in this order have a mean cosine of −1.00.", "In a classical Monte Carlo (UppASD) the cooled state orders at 0.59 K, against 1.2 K in mean field. Since that state isn't the collinear order that was calculated, neither of its temperatures is given as a value. In one direction its order has next to no stiffness, since its layers or chains are hardly coupled or since couplings cancel, and a lone layer or chain of such spins never quite orders. So the Monte Carlo's figure is only an estimate: the temperature at which the order spreads across the finite sample that was simulated, or across one of its layers. Whether and where the real crystal orders would depend on its anisotropy and on quantum fluctuations, which are left out.", "The remaining notes are on the crystal's structure and ground state.", "Its volume ends 6% smaller than in the measured structure from which it began. The calculation leaves out thermal and zero-point expansion.", "The magnetic order is undecided, since the lowest states are too close to rank with confidence.", "The gap depends on the order: in r²SCAN+rVV10 and on the same k-points, another state, with opposed spins and no net moment, has a gap that is 0.08 eV wider."]}, "run_times": {"this_property": ["r²SCAN+rVV10 single point, 12 runs (142 atoms, spin-polarised): from 38 s (16 k-points) to 2.8 min (3×3×3 k-mesh) on 16 vCPUs, summing to 20 min.", "UppASD, classical Heisenberg Monte Carlo temperature scan with the model's ground state (1 spin and 3 couplings per cell, supercells of some thousands of spins): 29 s on 16 vCPUs (Intel Xeon).", "Together these used 5.4 vCPU-hours."]}}